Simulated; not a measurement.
{"formula": "BaCa2RhO5", "space_group": "Immm", "property": "electric field gradients and quadrupole couplings", "method": {"name": "r²SCAN", "program": "dft", "known_error": "In our tests on 74 crystals, none a known magnet or with a U, 83 quadrupole couplings lay typically 10% from the measured ones, but small ones can be far off, and in four salts with nearly degenerate d orbitals Fe's Mössbauer splittings were mostly 1.6 to 3 times too large."}, "notes": ["The gradients are for atoms at rest. Vzz is the tensor's principal value of largest size. A coupling is the size of eQVzz/h, for the isotope's tabulated quadrupole moment Q (Stone, IAEA, INDC(NDS)-0833, 2021). A site's number counts its element's sites in the structure's order.", "The remaining notes are on the crystal's structure and ground state.", "r²SCAN can choose the wrong magnetic order, or give one to a crystal that really has none."], "caution": "The crystal's structure or ground state is in some doubt; see the notes after the results.", "values": {"sites": {"Ba": {"Vzz_1e21_V_per_m2": 11.7, "asymmetry": 0.09, "isotope": "137Ba", "quadrupole_coupling_size_MHz": 66.6, "highest_NQR_line_MHz": 33.3}, "Ca": {"Vzz_1e21_V_per_m2": 1.24, "asymmetry": 0.77, "isotope": "43Ca", "quadrupole_coupling_size_MHz": 1.22, "highest_NQR_line_MHz": 0.246}, "Rh": {"Vzz_1e21_V_per_m2": 10.5, "asymmetry": 0.3}, "O1": {"Vzz_1e21_V_per_m2": 11.0, "asymmetry": 0.06, "Vzz_axis": "along a (towards a neighbouring Rh)", "isotope": "17O", "quadrupole_coupling_size_MHz": 6.79, "highest_NQR_line_MHz": 2.04}, "O2": {"Vzz_1e21_V_per_m2": 9.47, "asymmetry": 0.22, "Vzz_axis": "towards a neighbouring Rh", "isotope": "17O", "quadrupole_coupling_size_MHz": 5.86, "highest_NQR_line_MHz": 1.74}}}, "structure": {"cell": {"a": 3.774, "b": 5.823, "c": 11.277}, "sites": [["Ba", "2a", 0, 0, 0], ["Ca", "4j", 0.5, 0, 0.2862], ["Rh", "2c", 0.5, 0.5, 0], ["O", "2d", 0.5, 0, 0.5], ["O", "8l", 0, 0.2344, 0.3648]], "relaxed_in": "r²SCAN", "starting_structure": "a calculated one, made by putting other elements into a structure from the Materials Project or the Crystallography Open Database and relaxing it with the learned potential PET-OMat"}, "ground_state": {"method": "r²SCAN", "program": "dft", "energy_above_hull_meV_per_atom": 17, "magnetic_order": "antiferromagnetic"}, "notes_on_the_results": {"notes": ["By Löwdin's projections, O1's p orbital along the axis of Vzz holds 1.47 electrons, and the two across it 1.72 each on average; O2's p orbital along the axis of Vzz holds 1.50 electrons, and the two across it 1.74 each on average. These counts move charge from anions to cations, so they compare only between sites with like neighbours, and to about 0.03 electron. In our tests such counts followed large changes of a gradient, but not always those of about 10%.", "The gradients are those of the magnetic state, whose order, uneven filling of the orbitals or slight distortion can give a site a gradient or an asymmetry that the structure's symmetry forbids. Where it makes a site's atoms differ, the largest is given. Vzz runs from +9.1 to +11.0 at O1, from +11.2 to +11.7 at Ba and from +1.17 to +1.24 at Ca. An NQR line leaves out the hyperfine field of that order, which would split it.", "The remaining notes are on the crystal's structure and ground state.", "In its magnetic order, a distortion shifts atoms by up to 0.02 Å, which is averaged out in the structure that is given.", "Without a U, the gap in r²SCAN of a compound with moments on an open d shell can be several times too narrow.", "The ground state leaves out spin–orbit coupling, which is strong on Rh, and can change or remove the moments, and with them the order and any gap."]}, "run_times": {"this_property": ["r²SCAN single point with electric field gradients (36 atoms, 100 k-points, spin-polarised): 67 s on 16 vCPUs (AMD EPYC).", "r²SCAN single point (36 atoms, 100 k-points, spin-polarised): 75 s on 16 vCPUs (AMD EPYC).", "Together these used 38 vCPU-minutes."]}}